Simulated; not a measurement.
{"formula": "Cd2GeBr6", "space_group": "P-31m", "property": "Bader charges", "method": {"name": "r²SCAN+rVV10, with Bader's analysis of the density", "program": "our DFT code", "known_error": "In our tests on over 100 crystals, our DFT code's and VASP's mean charges of an element differed by 0.01 e in the median, and by about 0.3 e at most, in perchlorates, where our DFT code's match a calculation with all the electrons."}, "notes": ["A Bader charge is not an oxidation state: in a salt it's usually smaller, and in an alloy it also counts how the atoms share the space.", "Our own script averages the atoms' charges, and gives any maximum of the density on a bond between two like atoms of a non-metal or metalloid to those atoms.", "The remaining notes are on the crystal's structure and ground state.", "The gap of a halide in r²SCAN+rVV10 is typically 25 to 35% too narrow, by our tests."], "values": {"mean_charges_e": {"Cd": 1.08, "Ge": 1.0, "Br": -0.53}, "mean_basin_volumes_Å3": {"Cd": 16.9, "Ge": 17.5, "Br": 34.7}}, "structure": {"cell": {"a": 6.908, "c": 6.3}, "sites": [["Cd", "2c", "1/3", "2/3", 0], ["Ge", "1a", 0, 0, 0], ["Br", "6k", 0.3368, 0, 0.251]], "relaxed_in": "r²SCAN+rVV10", "starting_structure": "a calculated one from the Alexandria database"}, "ground_state": {"method": "r²SCAN+rVV10", "program": "our DFT code", "energy_above_hull_meV_per_atom": 10, "magnetic_order": "none"}, "run_times": {"this_property": ["Our DFT code, r²SCAN+rVV10 single point with Bader charges (9 atoms, 150 k-points): 31 s on 4 vCPUs (Intel Xeon)."]}}